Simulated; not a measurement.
{"formula": "AgCu7F12", "space_group": "Im-3", "property": "relaxed structure and formation energy", "method": {"name": "r²SCAN", "program": "dft", "known_error": "On oxides and halides in our tests, it missed measured formation enthalpies by 0.07 eV per atom and volumes by 1% on average. Its competing phases and elements may have used any of our builds. Put on one zero, their energies agreed within 0.13 meV per atom in nine of ten, but about one magnetic run in fifty ended in another state."}, "notes": ["A learned potential took the relaxation's first steps, and DFT finished it. No distortion of lower symmetry was looked for, except any that an order of spins or orbitals brings, so the crystal may be unstable against one.", "The hull is built from a list of measured and predicted phases of these elements, in the same method. Most of those were relaxed by a learned potential and then loosely by DFT, which in a few left the potential's cell as it was.", "In our tests the cohesive energies of 22 transition metals missed by 0.4 eV per atom on average, and a compound carries its elements' errors in proportion.", "The states at the Fermi level are averaged over about 0.1 eV.", "A label such as Cu1 counts that element's sites, in the structure's order.", "The formation energy is relative to fcc Ag, fcc Cu and F₂ molecules.", "Our list of phases has no other structure of this formula, so none was compared.", "Without a U, r²SCAN can turn an insulating oxide or halide with moments into a metal.", "r²SCAN can give a metal moments that are too large, or that the real one lacks, and can choose the wrong order."], "caution": "Some of these results are doubtful; see the notes after them.", "structure": {"cell": {"a": 7.732}, "sites": [["Ag", "2a", 0, 0, 0], ["Cu", "6b", 0, 0.5, 0.5], ["Cu", "8c", 0.25, 0.25, 0.25], ["F", "24g", 0, 0.1741, 0.3142]], "relaxed_in": "r²SCAN", "before_relaxation": {"source": "a calculated one from the Alexandria database", "space_group": "Im-3", "cell": {"a": 7.847}, "sites": [["Ag", "2a", 0, 0, 0], ["Cu", "6b", 0, 0.5, 0.5], ["Cu", "8c", 0.25, 0.25, 0.25], ["F", "24g", 0, 0.1743, 0.3136]]}}, "values": {"formation_energy_eV_per_atom": -1.566, "energy_above_hull_meV_per_atom": 83, "cohesive_energy_eV_per_atom": 3.6, "band_gap_eV": 0.0, "states_at_fermi_level_per_eV_per_atom": 0.57, "unenhanced_sommerfeld_coefficient_mJ_per_K2_per_mol_of_atoms": 1.35, "density_g_per_cm3": 5.61, "volume_Å3_per_atom": 11.56, "magnetic_order": "ferromagnetic", "kind_of_order_is_decided_in_this_method": true, "net_moment_μB_per_formula_unit": 4.0, "dimensions_of_bonding": 3, "is_polar": false, "nearest_neighbours_Å": {"Cu–F": 1.97, "Ag–F": 2.78}, "neighbours": {"Ag": "12 F at 2.78 Å [AgF₁₂ icosahedron]", "Cu1": "4 F at 1.97 Å [CuF₄ square, angles 86 to 94°]", "Cu2": "6 F at 2.08 Å [CuF₆ octahedron]", "F": "3 Cu (1 at 1.97 and 2 at 2.08 Å) and 1 Ag at 2.78 Å"}, "shortest_distances_of_other_pairs_Å": {"Ag–Cu": 3.35, "Cu–Cu": 3.35}, "lowest_mixture_of_other_formulas": [{"formula": "CuF2", "space_group": "P2_1/c", "share_of_atoms": 0.9, "formation_energy_eV_per_atom": -1.833, "structure_is_from": "the Materials Project"}, {"formula": "Ag", "share_of_atoms": 0.05}, {"formula": "Cu", "share_of_atoms": 0.05}], "energy_above_that_mixture_meV_per_atom": 83}, "notes_on_the_results": {"notes": ["Through its 12 F, Ag shares faces with 8 Cu, and edges with 6 Cu. Through its 4 F, Cu1 shares edges with 2 Ag, and corners with 8 Cu (Cu–F–Cu 112°). Through its 6 F, Cu2 shares faces with 2 Ag, and corners with 12 Cu (Cu–F–Cu 112 to 137°).", "The relaxed crystal is itself among the listed phases, one from Alexandria.", "The Cu ions lie on a symmetry axis and, by a rough count from the net moment, may have their d level partly filled, and no run started from a Jahn–Teller distortion that alternates from ion to ion. So r²SCAN could have missed a gap that needs such a distortion, or an order of the orbitals or charges."]}, "run_times": {"relaxation_and_ground_state": ["The learned potential PET-MAD, first guess at the structure, which DFT may not use (20 atoms): 10 s on 4 vCPUs (AMD EPYC).", "r²SCAN single point, 8 runs (20 atoms): from 5 s (5×5×5 k-mesh, light settings) to 17 s (45 k-points, spin-polarised) on 4 vCPUs (AMD EPYC), summing to 92 s.", "r²SCAN single point, 7 runs (spin-polarised, light settings): from 10 s (20 atoms, 5×5×5 k-mesh) to 32 s (40 atoms, 54 k-points) on 16 vCPUs (AMD EPYC), summing to 1.9 min.", "r²SCAN relaxation, 6 runs (20 atoms, spin-polarised): from 15 s (8×8×8 k-mesh, 2 steps) to 95 s (8×8×8 k-mesh, 11 steps) on 16 vCPUs (AMD EPYC), summing to 4.8 min.", "r²SCAN single point (40 atoms, 54 k-points, spin-polarised, light settings): 47 s on 16 vCPUs (AMD EPYC).", "r²SCAN single point with band energies, 2 runs (20 atoms, 8×8×8 k-mesh, spin-polarised): 17 s (bands at 2 k-points) and 21 s (bands at 57 k-points) on 16 vCPUs (AMD EPYC).", "Together these used 2.3 vCPU-hours."]}}